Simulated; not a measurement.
{"formula": "NaAg2OsCl8", "space_group": "P2/m", "property": "electric field gradients and quadrupole couplings", "method": {"name": "r²SCAN+rVV10", "program": "dft", "known_error": "These runs use the DFT code's usual PAW data, as the ground state did."}, "notes": ["The gradients are for atoms at rest. Vzz is the tensor's principal value of largest size. A coupling is the size of eQVzz/h, for the isotope's tabulated quadrupole moment Q (Stone, IAEA, INDC(NDS)-0833, 2021). A site's number counts its element's sites in the structure's order.", "Spin–orbit coupling is left out, which can move the gradients at and beside Os. In our tests it moved some heavy elements' by next to nothing, and Bi's in Bi₂Se₃ by over half.", "We haven't compared a gradient at Os with measurement, so the known error doesn't cover it.", "The gradients are those of the magnetic state, whose order, uneven filling of the orbitals or slight distortion can give a site a gradient or an asymmetry that the structure's symmetry forbids. Where it makes a site's atoms differ, the largest is given. An NQR line leaves out the hyperfine field of that order, which would split it.", "The gradient at Os depends on how its open d shell is filled, which spin–orbit coupling, left out here, can change. In our tests on four salts of Fe with nearly degenerate d orbitals, the splittings were mostly 1.6 to 3 times too large.", "The remaining notes are on the crystal's structure and ground state.", "Without a U, r²SCAN+rVV10 can turn an insulating oxide or halide with moments into a metal.", "The magnetic orders were compared without spin–orbit coupling, which is strong on Os, and can change which is lowest.", "r²SCAN+rVV10 can give a metal moments that are too large, or that the real one lacks, and can choose the wrong order."], "values": {"sites": {"Na": {"Vzz_1e21_V_per_m2": -0.94, "asymmetry": 0.72, "isotope": "23Na", "quadrupole_coupling_size_MHz": 2.37, "highest_NQR_line_MHz": 1.28}, "Ag": {"Vzz_1e21_V_per_m2": 2.29, "asymmetry": 0.12}, "Os": {"Vzz_1e21_V_per_m2": 14.0, "asymmetry": 0.27, "Vzz_axis": "at 44° to its shortest bond (to Cl)", "isotope": "189Os", "quadrupole_coupling_size_MHz": 290, "highest_NQR_line_MHz": 147}, "Cl1": {"Vzz_1e21_V_per_m2": -7.75, "asymmetry": 0.12, "isotope": "35Cl", "quadrupole_coupling_size_MHz": 15.3, "highest_NQR_line_MHz": 7.67}, "Cl2": {"Vzz_1e21_V_per_m2": 13.9, "asymmetry": 0.45, "isotope": "35Cl", "quadrupole_coupling_size_MHz": 27.5, "highest_NQR_line_MHz": 14.2}, "Cl3": {"Vzz_1e21_V_per_m2": 17.3, "asymmetry": 0.06, "isotope": "35Cl", "quadrupole_coupling_size_MHz": 34.2, "highest_NQR_line_MHz": 17.1}}}, "structure": {"cell": {"a": 5.972, "b": 7.746, "c": 6.654, "beta": 113.02}, "sites": [["Na", "1a", 0, 0, 0], ["Ag", "2k", 0, 0.2315, 0.5], ["Os", "1b", 0, 0.5, 0], ["Cl", "2m", 0.263, 0, 0.7509], ["Cl", "2n", 0.2068, 0.5, 0.7681], ["Cl", "4o", 0.2604, 0.2905, 0.2185]], "relaxed_in": "r²SCAN+rVV10", "starting_structure": "a calculated one from the Alexandria database"}, "ground_state": {"method": "r²SCAN+rVV10", "program": "dft", "energy_above_hull_meV_per_atom": 40, "magnetic_order": "antiferromagnetic"}, "notes_on_the_results": {"notes": ["By Löwdin's projections in the DFT code, Os's d orbitals hold 6.30 electrons, and dxy + dx²−y² − (dxz + dyz)/2 − dz² is +0.27, with z along the axis of Vzz. These counts move charge from anions to cations, so they compare only between sites with like neighbours, and to about 0.03 electron. A positive imbalance makes Vzz more positive, but uneven p orbitals, which aren't counted, often outweigh it.", "At Na, Ag, Cl1, Cl2 and Cl3, a coarser mesh of k-points may change the gradient by up to a quarter, or by 0.04 × 10²¹ V/m² where it is small.", "The remaining notes are on the crystal's structure and ground state.", "Spin–orbit coupling takes the ground state's density of states at the Fermi level from 0.20 to 0.24 per eV per atom."]}, "run_times": {"this_property": ["r²SCAN+rVV10 single point with electric field gradients (24 atoms, 336 k-points, spin-polarised): 2.2 min on 16 vCPUs (Intel Xeon).", "r²SCAN+rVV10 single point with electric field gradients on a coarser k-mesh as a check (24 atoms, 160 k-points, spin-polarised): 3.4 min on 16 vCPUs (Intel Xeon).", "r²SCAN+rVV10 single point (24 atoms, 200 k-points, spin-polarised): 3.0 min on 16 vCPUs (Intel Xeon).", "Together these used 2.3 vCPU-hours."]}}